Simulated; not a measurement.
{"material": "anatase TiO₂ with 1 Ca for Ti and 2 Ta for Ti in 8 formula units, in the lowest arrangement found, stress-free", "wanted": "its permittivity, soft modes and gap, as a capacitor's dielectric", "series": ["anatase TiO₂ with 1 Ca for Ti in 8 formula units, made neutral, in the lowest arrangement found, stress-free: what makes it neutral changes", "anatase TiO₂ with 1 M for Ti and 2 Ta for Ti in 8 formula units, in the lowest arrangement found, stress-free: M changes", "anatase TiO₂ with 1 Ca for Ti and 2 M for Ti in 8 formula units, in the lowest arrangement found, stress-free: M changes", "anatase TiO₂ with n times 1 Ca for Ti and 2 Ta for Ti, in the lowest arrangement found, stress-free: the share changes"], "method": "Plane-wave PAW DFT in VASP 6.6.1 (a patched build, r10), at 0 K and without spin, in a neutral periodic cell, Ti₅CaTa₂O₁₆. It has a cutoff of 600 eV, mostly the GW potentials, a correction for Pulay stress, and 8 k-points, moved a quarter of a step off Γ. The learned potential PET-MAD relaxed all 6 distinct arrangements of the added and missing atoms. It then searched for distortions from 190 shaken starts, and PBEsol relaxed its lowest 6 minima and went on from the lowest. The arrangements had two searches, of which the second and longer favoured symmetric ones, and replaced the first only if PBEsol put it 3 meV per formula unit lower. Each functional relaxed the atoms and the lattice itself, and went on downhill wherever a vibration at Γ was unstable, alone or with a strain, whose stiffness was taken from the learned potential. So only distortions with this cell's period were tried. Force constants are by central differences: along all 69 directions in PBEsol, and along the soft and polar ones (14 in r²SCAN+rVV10 and 23 in the LDA) in the others, with PBEsol's between the rest. Optical permittivities and Born charges are by perturbation theory, which VASP doesn't have for meta-GGAs. So each permittivity that is labelled r²SCAN+rVV10 has that functional's structure and forces, but PBEsol's optical part and Born charges on that structure. For fields of 1 MV/cm, the atoms are relaxed at fixed strain under the field's forces on their zero-field Born charges, with the symmetry that the field leaves. Gaps are on a finer mesh through Γ. A hybrid's is for the r²SCAN+rVV10 structure, as PBEsol's gap there plus the hybrid's change from it on a coarse mesh. The dielectric-dependent hybrid is PBE0 with its share of exact exchange set to 1 over PBEsol's mean optical permittivity there.", "definitions": "Permittivities are relative and at fixed strain, for one domain with classical ions at 0 K, and have no part from moving walls, hopping defects or carriers. a, b and c are the conventional axes of the ideal anatase structure, as this cell deforms them. Where it shears them, values along a, b and c are along the three perpendicular directions that lie nearest to them. A mean is a third of the trace. A numerical range is for every force constant being 0.1 eV/Å² stiffer or softer, and a permittivity is given as over a value where a direction that carries a dipole is too flat to resolve. The permittivity between two fields is the change in electric displacement over the change in field, each applied to the relaxed cell. An axis's soft mode is the lowest transverse vibration that gives at least a tenth of the ions' permittivity along it, or else the one that gives most. Where several give about a tenth, a slight change in the forces can change which that is. A negative frequency is an imaginary one. A polar distortion is one that allows a polarisation which the ions on their ideal sites wouldn't, and may be only a dopant's off-centring. Shifts are from the nearest ideal sites, less the anions' mean shift. Their polarisation has no part from the electrons, and includes that of the atoms that move around a dopant or vacancy, which isn't ferroelectricity. Space groups hold within 0.012 Å, and coordinations are Hoppe's effective ones. A cell's framework is the bonds of the cations on Ti's sites, up to 1.3 times each one's mean length. The cell counts as its phase while it keeps most of the ideal framework's bonds, gains few others, and keeps roughly its shape, so it may be tilted, distorted, or rebuilt around a dopant.", "known_errors": ["Against measurements, where the first method is judged by marks that were set beforehand. In these checks alone, a cell with any polar distortion counts as having a 1/ε of 0, since none of the measured crystals is ferroelectric.", "1/ε of rutile, anatase, SnO₂ and GeO₂ at room temperature, in r²SCAN+rVV10, PBEsol and the LDA: 7 values are off by a mean 27%, 31% and 21%, or with signs −23%, −31% and −19% (mark 20%). That misses.", "1/ε of rutile, titanates and BaZrO₃ under 50 K, in r²SCAN+rVV10, PBEsol and the LDA: 6 values are off by a mean 32%, 49% and 31%, or with signs −27%, −49% and −2.7% (mark 20%). That misses.", "1/ε between undoped oxides or their axes, in r²SCAN+rVV10, PBEsol and the LDA: 20 changes are off by 23%, 24% and 26% of their mean size (mark 50%); the sign is right in 20, 20 and 20 of 20 (mark 80%). That passes. Scored again afterwards, with each polar cell's own permittivity: 20 changes are off by 24%, 26% and 26% of their mean size; the sign is right in 20, 19 and 20 of 20.", "1/ε with doping or alloying, in rutile, perovskites and MgO, where Al in rutile has only a sign, in r²SCAN+rVV10, PBEsol and the LDA: 7 changes are off by 132%, 122% and 136% of their mean size (mark 50%); the sign is right in 8, 5 and 7 of 10 (mark 80%). That misses. Scored again afterwards, with each polar cell's own permittivity: 7 changes are off by 62%, 72% and 63% of their mean size; the sign is right in 8, 6 and 7 of 10.", "SrTiO₃'s permittivity between ±1 MV/cm at room temperature, from a fit that is probably extrapolated, and which of two directions in rutile a field lowers more, in r²SCAN+rVV10, PBEsol and the LDA: 1 value is off by 39%, 54% and 17%, or with signs 39%, 54% and 17% (mark 30%); the sign is right in 1, 1 and 1 of 1 (mark 100%). That misses.", "Undoped oxides' soft modes at room temperature, in r²SCAN+rVV10, PBEsol and the LDA: 11 values are off by a mean 17%, 27% and 15%, or with signs −14%, −27% and −9% (mark 15%). That misses.", "Undoped oxides' lattice constants at room temperature, in r²SCAN+rVV10, PBEsol and the LDA: 12 values are off by a mean 0.2%, 0.3% and 1.2%, or with signs −0.2%, −0.3% and −1.2% (mark 0.5%). That passes.", "Undoped oxides' optical permittivity, which for the first method is PBEsol's on its structure, in r²SCAN+rVV10, PBEsol and the LDA: 7 values are off by a mean 15%, 16% and 15%, or with signs 15%, 16% and 15% (mark 10%). That misses.", "Undoped oxides' gaps, mostly optical ones, in HSE06, the dielectric-dependent hybrid, r²SCAN+rVV10, PBEsol and the LDA: 18 values are off by a mean 8%, 6%, 29%, 42% and 40%, or with signs −2.6%, 3.0%, −29%, −42% and −40% (mark 10%); 11 changes are off by 38%, 20%, 38%, 48% and 43% of their mean size (mark 50%); the sign is right in 10, 11, 10, 9 and 10 of 11 (mark 80%). That passes.", "A ferroelectric cell's permittivity is that of one frozen domain. So a dopant or strain that makes it more polar can lower it here, and yet raise it at room temperature, by bringing the Curie point nearer. No such permittivity has a check against measurements.", "A finer k-mesh moved a soft mode's force constant by up to 0.1 eV/Å² in rutile, anatase and SrTiO₃, which is about 3% of a permittivity of 100, and 30% of one of 1,000. Equivalent axes can differ by as much. Four cases were repeated whole on finer meshes, which moved their gaps by under 1%.", "In the first 63 repeats in Quantum ESPRESSO, with other potentials, PBEsol's 1/ε differed by a median 3%. Soft crystals differed more: KTaO₃'s permittivity was about 330 here and 2,500 there, and BaO's 109 and 75.", "A doped cell is one arrangement, and not an average over them. So the arrangement, and the cell's shape, can decide the sign of a change, and of a trend with the share.", "The learned potential slightly favours polar forms. Of the first 135 cells that were searched again from another seed, two ended lower, by 1 and 4 meV per formula unit. "], "doubts": ["Some of these results are doubtful; see the notes after them."], "static_permittivity_along_a_b_c": {"r²SCAN+rVV10": [37.5, 51.5, 22.1], "PBEsol": [39.8, 54.3, 23.3], "LDA": [39.2, 71.6, 21.1]}, "mean_static_permittivity": {"r²SCAN+rVV10": 37.0, "PBEsol": 39.2, "LDA": 44.0}, "principal_static_permittivities": {"r²SCAN+rVV10": [20.2, 37.4, 53.5], "PBEsol": [21.1, 39.7, 56.6], "LDA": [20.3, 39.2, 72.4]}, "optical_permittivity_along_a_b_c": {"PBEsol on the r²SCAN+rVV10 structure": [5.81, 5.65, 5.23], "PBEsol": [5.79, 5.62, 5.23], "LDA": [5.93, 5.77, 5.29]}, "along b (the most polarisable axis in PBEsol)": {"static_permittivity's_numerical_range": {"r²SCAN+rVV10": [49.7, 55.8], "PBEsol": [52.4, 57.5], "LDA": [68.1, 77.9]}, "permittivity_between_fields_of_±1_MV_per_cm": {"r²SCAN+rVV10": 82.5, "PBEsol": 93.4, "LDA": 67.8}, "polarisation_gained_in_each_field_uC_per_cm2": {"r²SCAN+rVV10": [9.91, 4.52], "PBEsol": [11.31, 5.06], "LDA": [6.9, 4.92]}, "energy_stored_in_each_field_J_per_cm3": {"r²SCAN+rVV10": [6.54, 2.25], "PBEsol": [6.78, 2.59], "LDA": [3.2, 2.31]}}, "soft_mode_along_a_b_c_per_cm": {"r²SCAN+rVV10": [247, 161, 274], "PBEsol": [238, 157, 266], "LDA": [246, 96, 270]}, "its_share_of_the_ions'_permittivity": {"r²SCAN+rVV10": [0.3, 0.11, 0.13], "PBEsol": [0.34, 0.11, 0.12], "LDA": [0.18, 0.3, 0.15]}, "the_cell's_lowest_and_highest_optical_vibration_per_cm": {"PBEsol": [44, 914]}, "gap_eV": {"r²SCAN+rVV10": 2.51, "PBEsol": 2.12, "LDA": 2.07, "HSE06": 3.64, "dielectric-dependent hybrid": 3.74}, "dielectric-dependent_hybrid's_share_of_exact_exchange": 0.18, "space_group": {"r²SCAN+rVV10": "P1, with a polar distortion", "PBEsol": "P1, with a polar distortion", "LDA": "P1, with a polar distortion"}, "a_b_c_A": {"r²SCAN+rVV10": [3.781, 3.857, 10.257], "PBEsol": [3.783, 3.857, 10.259], "LDA": [3.75, 3.812, 10.201]}, "angles_deg": {"r²SCAN+rVV10": [89.9, 89.7, 89.9], "PBEsol": [89.9, 89.7, 89.9], "LDA": [89.7, 89.3, 90.0]}, "volume_per_formula_unit_A3": {"r²SCAN+rVV10": 37.39, "PBEsol": 37.43, "LDA": 36.45}, "mean_polar_shift_of_Ti_along_a_b_c_A": {"r²SCAN+rVV10": [0.01, -0.029, -0.079], "PBEsol": [0.011, -0.031, -0.079], "LDA": [0.005, -0.02, -0.078]}, "polarisation_of_the_ions'_shifts_by_formal_charges_uC_per_cm2": {"r²SCAN+rVV10": 9.8, "PBEsol": 9.7, "LDA": 9.7}, "what_explains_them_in_r²SCAN+rVV10": {"by_element": {"Ti": {"mean_bond_A": 1.933, "shortest_bond_A": 1.757, "coordination": 5.5, "largest_shift_A": 0.29, "mean_PBEsol_born_charge_along_a_b_c_e": [6.04, 6.01, 5.25]}, "Ta": {"mean_bond_A": 1.971, "shortest_bond_A": 1.901, "coordination": 5.9, "largest_shift_A": 0.18, "mean_PBEsol_born_charge_along_a_b_c_e": [7.88, 7.28, 6.57]}, "Ca": {"mean_bond_A": 2.275, "shortest_bond_A": 2.186, "coordination": 5.7, "largest_shift_A": 0.09, "mean_PBEsol_born_charge_along_a_b_c_e": [2.43, 2.57, 2.72]}, "O": {"largest_shift_A": 0.69, "mean_PBEsol_born_charge_along_a_b_c_e": [-3.03, -2.95, -2.63]}}, "framework's_bonds": {"ideal": 48, "lost": 1, "new": 0}, "valence_edge": {"over_the_mean_potential_at_the_oxygen_cores_eV": 122.43, "elements'_shares": {"O": 0.97}}, "conduction_edge": {"over_the_mean_potential_at_the_oxygen_cores_eV": 124.94, "elements'_shares": {"Ti": 0.88, "Ta": 0.08}}}, "changes": {"from": "anatase TiO₂, stress-free", "1000 over the mean static permittivity": {"r²SCAN+rVV10": 6.0, "PBEsol": 6.2, "LDA": 0.3, "methods_agree_on_the_sign": "too close to tell"}, "the permittivity between fields of ±1 MV/cm along the most polarisable axis": {"r²SCAN+rVV10": 25.2, "PBEsol": 30.8, "LDA": 14.7, "methods_agree_on_the_sign": "yes"}, "the gap, in eV": {"r²SCAN+rVV10": -0.04, "PBEsol": -0.02, "LDA": -0.04, "HSE06": -0.05, "dielectric-dependent hybrid": 0.24, "methods_agree_on_the_sign": "no"}}, "second_code": {"method": "PBEsol in Quantum ESPRESSO 7.5, with PseudoDojo's norm-conserving potentials at 100 Ry, on VASP's PBEsol structure and k-points. It has its own optical permittivity, Born charges and forces, with the ions free only along VASP's responses to fields. A negative inverse means that this structure is unstable there.", "1000_over_each_principal_static_permittivity": {"VASP": [17.7, 25.2, 47.3], "Quantum ESPRESSO": [17.6, 25.4, 47.1]}, "mean_optical_permittivity": {"VASP": 5.55, "Quantum ESPRESSO": 5.48}, "its_pressure_less_VASP's_GPa": -0.9}, "r²SCAN+rVV10_structure": {"cell_A": [[3.784, 3.859, 0.015], [3.779, -3.854, 0.007], [-0.029, -0.009, -10.257]], "fractional_positions": {"Ti": "0.0018 0.4877 0.5100; 0.2509 0.2525 0.2760; 0.0151 0.0198 0.9870; 0.2247 0.7544 0.7538; 0.7425 0.2558 0.7533", "Ta": "0.5051 0.9827 0.5128; 0.5064 0.5099 0.9872", "Ca": "0.7640 0.7554 0.2475", "O": "0.0331 0.4991 0.3277; 0.0087 0.4820 0.7130; 0.9778 0.9810 0.7867; 0.5009 0.0258 0.3239; 0.2461 0.2516 0.9730; 0.2307 0.2260 0.4771; 0.4803 0.0110 0.7113; 0.0494 0.0519 0.1789; 0.2464 0.7355 0.5573; 0.2479 0.7533 0.9443; 0.5154 0.5153 0.7881; 0.7443 0.2476 0.5568; 0.7537 0.7552 0.0267; 0.7451 0.7353 0.4856; 0.7490 0.2506 0.9448; 0.4608 0.4607 0.1772"}}, "notes_on_the_results": {"doubts": ["In r²SCAN+rVV10 and PBEsol a field of 1 MV/cm polarises it over 50% more than its static permittivity would, so it's probably driven into or near another form, and may not come back.", "In r²SCAN+rVV10, PBEsol and the LDA the cell is polar, so its permittivity may be a frozen ferroelectric's, and far from that at room temperature."]}, "run_times": ["a search with the learned potential PET-MAD (24 atoms): 94 s on 16 vCPUs (Intel Xeon).", "a search with the learned potential PET-MAD (24 atoms): 200 s on 32 vCPUs (Intel Xeon).", "PBEsol permittivity and Born charges by perturbation theory in Quantum ESPRESSO (24 atoms): 1,746 s on 16 vCPUs (AMD EPYC).", "PBEsol forces on displaced atoms in Quantum ESPRESSO, 3 runs (24 atoms): 287 to 432 s each on 16 vCPUs (AMD EPYC)."]}